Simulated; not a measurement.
{"formula": "NiCu5Au4", "space_group": "P4/mmm", "property": "plasma frequency and Fermi velocity", "method": {"name": "r²SCAN", "program": "The DFT code and BoltzTraP2 26.3.1", "known_error": "In our tests on 28 metals, its plasma frequencies missed the measured ones by 13% in the median and were mostly too high, most of all in the magnets Fe and FeSn, at 1.7 and 2.6 times the measured."}, "notes": ["BoltzTraP2 interpolated the bands from 180 irreducible k-points. The sums over the Fermi surface are at 300 K, without spin–orbit coupling. The plasma frequency is Drude's, unscreened. All electrons are taken to have one mean free path λ, which isn't calculated. Correlations that make electrons heavier are left out."], "values": {"plasma_frequency_eV": 6.72, "rms_fermi_velocity_1e5_m_per_s": 8.78, "resistivity_times_mean_free_path_1e-16_ohm_m2": 9.95, "lowest_plasma_frequency_eV": 6.56, "highest_plasma_frequency_eV": 6.8, "resistivity_times_mean_free_path_along_best_axis_1e-16_ohm_m2": 9.44, "resistivity_times_mean_free_path_along_worst_axis_1e-16_ohm_m2": 11.2}, "structure": {"cell": {"a": 2.827, "c": 17.258}, "sites": [["Ni", "1a", 0, 0, 0], ["Cu", "1d", 0.5, 0.5, 0.5], ["Cu", "2h", 0.5, 0.5, 0.0806], ["Cu", "2h", 0.5, 0.5, 0.2897], ["Au", "2g", 0, 0, 0.1846], ["Au", "2g", 0, 0, 0.395]], "relaxed_in": "r²SCAN", "starting_structure": "a calculated one from the Alexandria database"}, "ground_state": {"method": "r²SCAN", "program": "dft", "energy_above_hull_meV_per_atom": 32, "magnetic_order": "none"}, "notes_on_the_results": {"notes": ["The plasma frequency is 6.80 eV in the ab plane and 6.56 along c, with a root mean square of 6.72. On their own k-mesh, these sums have 0.31 states per eV and atom at the Fermi level.", "The resistivity times λ is 9.44 × 10⁻¹⁶ Ω m² in the ab plane and 11.2 along c, with a harmonic mean of 9.95."]}, "run_times": {"this_property": ["r²SCAN single point with band energies (10 atoms, 392 k-points, bands at 70 k-points): 21 s on 4 vCPUs (AMD EPYC).", "r²SCAN single point with band energies, 2 runs (10 atoms, 392 k-points): 16 s (bands at 180 k-points) and 23 s (bands at 320 k-points) on 16 vCPUs (AMD EPYC).", "BoltzTraP2, band interpolation and Boltzmann transport, 2 runs (10 atoms, 12 bands): 20 s (180 irreducible k-points) and 23 s (70 irreducible k-points) on 4 vCPUs (AMD EPYC).", "Together these used 15 vCPU-minutes."]}}